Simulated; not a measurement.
{"formula": "C5H9NO2PbS", "space_group": "P2_1", "property": "lattice thermal conductivity", "of": {"temperature_K": 300}, "method": {"name": "the phonons' Boltzmann equation with three-phonon, four-phonon and isotope scattering, and wave-like tunnelling between branches, on forces from r²SCAN+rVV10", "program": "The DFT code, phono3py 4.13 and FourPhonon 1.3, with our own scripts for the force constants", "known_error": "In our tests near 300 K, some in PBEsol, crystals that were too anharmonic for this method or had imaginary modes came out at 0.3 to 4 times the measured value."}, "notes": ["Wavevectors q are in the reciprocal axes of the conventional cell.", "The vibrations are calculated without spin–orbit coupling, which can shift them with such heavy atoms.", "The remaining notes are on the crystal's structure and ground state.", "The gap in r²SCAN+rVV10 is typically 20 to 30% too narrow, by our tests.", "With spin–orbit coupling a gap in r²SCAN+rVV10 is usually too narrow, so it needn't be nearer the real one than the gap without."], "caution": "Some of these results are doubtful; see the notes after them.", "structure": {"cell": {"a": 6.211, "b": 6.139, "c": 10.131, "beta": 108.01}, "sites": [["N", "2a", 0.046, 0.0026, 0.3268], ["H", "2a", 0.0476, 0.6464, 0.8743], ["H", "2a", 0.0471, 0.8471, 0.2899], ["H", "2a", 0.1099, 0.5268, 0.6606], ["H", "2a", 0.2004, 0.9136, 0.0378], ["H", "2a", 0.2258, 0.3012, 0.0078], ["H", "2a", 0.29, 0.7871, 0.2032], ["H", "2a", 0.3455, 0.4803, 0.1486], ["H", "2a", 0.4929, 0.8949, 0.1314], ["H", "2a", 0.4802, 0.7919, 0.9027], ["Pb", "2a", 0.2942, 0.1108, 0.5583], ["C", "2a", 0.0375, 0.3929, 0.2815], ["C", "2a", 0.078, 0.1666, 0.2287], ["C", "2a", 0.3128, 0.1418, 0.2067], ["C", "2a", 0.3245, 0.9198, 0.1414], ["C", "2a", 0.3531, 0.3163, 0.11], ["O", "2a", 0.0199, 0.0462, 0.8015], ["O", "2a", 0.0624, 0.4081, 0.4116], ["S", "2a", 0.4578, 0.6497, 0.6245]], "relaxed_in": "r²SCAN+rVV10", "starting_structure": "a measured one from the Crystallography Open Database"}, "values": {"conductivity_W_per_m_K": null}, "ground_state": {"method": "r²SCAN+rVV10", "program": "dft", "energy_above_hull_meV_per_atom": 123, "magnetic_order": "none"}, "notes_on_the_results": {"notes": ["The conductivity isn't settled, since the calculation gives its phonons a mean width of 25.3% of their frequencies, counting none as over 100%, which is too wide for the method, whose limit is 8%. That width may be the method's error, since the crystal has stiff bonds, with phonons up to 3356 cm⁻¹, and where such bonds swing, as in a molecular ion, this method can overstate four-phonon scattering. Without four-phonon scattering, whose calculated rates are unsure once they are so high, the mean width would be 3.5%. The fitted force constants give no imaginary phonon.", "Much of the heat would pass by tunnelling between modes, which this method overestimates in a crystal of weakly bound layers, chains or molecules. The solution itself came to 1.83 W/(m K), as a mean over directions. That and the figures below may be far off, and count as no values. In our tests, crystals that were too anharmonic mostly came out at 0.4 to 0.9 times their measured conductivities, but CuI at 4 times. The force constants were fitted to the forces in 142 randomly displaced supercells, with Born charges found by perturbation theory with r²SCAN.", "By direction, the solution came to 1.76 W/(m K) along a, 1.96 along b and 1.63 along c, and its principal values are 1.53, 1.96 and 2.00. The lowest lies 28° from c. The lowest isn't settled, since much of it is tunnelling between modes, which this method overestimates across weakly bound layers or chains.", "The heat capacity is 1.75 MJ/(m³ K). In displacements as large as classical thermal motion's, the cubic forces are 13% of the harmonic ones. The strongest bonds set that figure, which says little of a loosely held atom. Over all the modes, most of which carry little heat, the phonons' widths are on average 25.3% of their frequencies, and would be 3.5% without four-phonon scattering. Four-phonon collisions make 40% of the scattering of those that carry the heat.", "Half of the heat is carried by phonons below 28 cm⁻¹, and nine tenths below 84, in a spectrum that reaches 3356 and whose widest gap runs from 1652 to 2980. Half is carried by free paths of over 8.4 nm, in modes that hold 0.58% of the heat capacity. Half is carried by phonons that are faster than 1.6 km/s, and half by those that live longer than 4.8 ps. These medians follow whichever modes still carry the heat, so more scattering can raise them.", "By frequency, in steps of 20 cm⁻¹ from zero, the shares of the heat are 30, 49, 8, 2, 4 and 1%, with 5% above 120. By branch, counted from the lowest at each wavevector, the first 6 carry 34, 27, 24, 1, 1 and 1%, and the other 108 together 12%.", "These are the 8 modes with the largest shares of the heat on this mesh of 147 wavevectors, each with its number of equivalent wavevectors, its frequency, speed and lifetime, and their joint share: branch 3 at q = (1/7, 0, −1/7), ×2, 28 cm⁻¹, 2.9 km/s, 9.9 ps, 7.5%; branch 1 at q = (1/7, 1/7, −1/7), ×4, 19 cm⁻¹, 1.6 km/s, 12 ps, 4.9%; branch 1 at q = (0, 1/7, 0), ×2, 11 cm⁻¹, 1.7 km/s, 19 ps, 4.7%; branch 1 at q = (1/7, 0, −1/7), ×2, 12 cm⁻¹, 1.6 km/s, 19 ps, 4.4%; branch 2 at q = (1/7, 0, −1/7), ×2, 15 cm⁻¹, 1.7 km/s, 16 ps, 4.3%; branch 2 at q = (0, 1/7, 0), ×2, 15 cm⁻¹, 2.0 km/s, 12 ps, 4.2%; branch 1 at q = (1/7, 0, 4/21), ×2, 18 cm⁻¹, 1.7 km/s, 9.8 ps, 3.5%; branch 3 at q = (0, 1/7, 0), ×2, 26 cm⁻¹, 2.7 km/s, 5.0 ps, 3.1%. The modes nearest Γ also stand for the longer waves that the mesh misses, so their shares, and those of the lowest frequencies, depend on the mesh. The four-phonon rates are sampled at random, so the lifetime and share of a mode that is scattered mostly that way can be far off.", "It would be 16% higher without four-phonon scattering, the same with one isotope of each element, and the same by relaxation times, which treat every collision as resisting the flow. Tunnelling between modes gives 86% of it, or 1.6 W/(m K), which is left out of the shares of the heat above. Our own correction for the longest sound waves, which phono3py's mesh samples poorly, gives 3% of the conductivity. In grains of 100 nm, whose walls scatter every phonon, it is 1.80 W/(m K), or 98% as much. That includes 1.6 W/(m K) of tunnelling, which was calculated again with the walls' scattering added to the modes' widths. Of the heat in those grains, tunnelling aside, half is carried below 28 cm⁻¹ and nine tenths below 91, and the lowest three branches carry 83%. Tunnelling isn't calculated again for the mean values without four-phonon scattering and with one isotope of each element, but is held at 1.6 W/(m K).", "By the fitted force constants, the lowest optical mode at Γ is 54 cm⁻¹, with 60% of its kinetic energy on Pb, 17% on C and 12% on O; and the lowest mode of the waves that double the cell, at q = (0, 0, 1/2), is 20 cm⁻¹, moving the atoms mostly along b, with 72% of its kinetic energy on Pb. Under 40 cm⁻¹ the fit can be off by tens of cm⁻¹, and can hide a weak instability. A mode can be low because its atoms are heavy, so these shares needn't show which atom is held most loosely.", "At 300 K its phonons are strongly damped. Heat then also shifts their frequencies, which is left out, and can change the value by a third or more. The widths and the four-phonon share may be too high, and the conductivity too low, since the crystal has stiff bonds, with phonons up to 3356 cm⁻¹, and where such bonds swing, as in a molecular ion, this method can overstate four-phonon scattering. Hydrogen's zero-point motion is large, and its effect on the force constants is left out. In our test, r²SCAN gave LiH 1.5 times its measured conductivity, and NaH 3 times a pressed pellet's.", "In its harmonic spectrum, by frozen waves, a mode at Γ or on the zone's boundary is too soft, beside the calculation's noise, to be sure of its frequency or that it's real."]}, "run_times": {"this_property": ["Drawing of randomly displaced supercells: 9 s on 4 vCPUs (AMD EPYC).", "r²SCAN+rVV10 single point, 146 runs: from 5 s (190 atoms, 1 k-point) to 29 s (190 atoms, 4 k-points) on 16 vCPUs, summing to 30 min.", "r²SCAN DFPT permittivity and Born charges with their ground state (38 atoms, 24 k-points, further k-points of its own for the field's response): 43 s on 16 vCPUs (Intel Xeon).", "phono3py and FourPhonon, phonon Boltzmann transport with three-phonon scattering and randomly sampled four-phonon processes, after a fit of force constants to given forces (38 atoms, 147 three-phonon q-points): 38 min on 32 vCPUs (AMD EPYC).", "Together these used 28 vCPU-hours."]}}